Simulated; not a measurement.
{"formula": "Ac2ScGaO6", "space_group": "Fm-3m", "property": "spin–orbit splittings at the band edges", "method": {"name": "r²SCAN with spin–orbit coupling", "program": "dft", "known_error": "In our tests on 11 semiconductors with no atom heavier than tellurium, r²SCAN's split-off energies were typically 5% under the measured ones (in Carrier and Wei, arXiv:cond-mat/0403409), while its gaps are usually too narrow, and its spin splittings have had only one test against measurement (Sakano et al., arXiv:1205.3005)."}, "notes": ["The bands, and so the gap, were made self-consistent with spin–orbit coupling, with no atom moved.", "The crystal has an inversion, which with time reversal keeps every level twofold, so no band's spins are split.", "Coordinates of k are in the reciprocal axes of the conventional cell.", "The remaining notes are on the crystal's structure and ground state.", "The gap in r²SCAN is typically 20 to 30% too narrow, by our tests."], "structure": {"cell": {"a": 8.033}, "sites": [["Sc", "4a", 0, 0, 0], ["Ga", "4b", 0.5, 0.5, 0.5], ["Ac", "8c", 0.25, 0.25, 0.25], ["O", "24e", 0.2556, 0, 0]], "relaxed_in": "r²SCAN", "starting_structure": "a calculated one from the Alexandria database"}, "values": {"r²SCAN_gap_without_the_coupling_eV": 4.31, "r²SCAN_gap_with_the_coupling_eV": 4.31, "valence_top_at": "near k = (0.36, 0.36, 0)", "conduction_bottom_at": "Γ", "valence_spin_splitting_meV": 0, "valence_spin_splitting_coefficient_α_eV_Å": 0, "conduction_spin_splitting_meV": 0, "conduction_spin_splitting_coefficient_α_eV_Å": 0}, "ground_state": {"method": "r²SCAN", "program": "dft", "energy_above_hull_meV_per_atom": 18, "magnetic_order": "none"}, "notes_on_the_results": {"notes": ["Without the coupling, neither edge is a threefold level that lies clear of the other bands, so no split-off energy is given."]}, "run_times": {"this_property": ["r²SCAN+SOC single point with band energies (10 atoms, 4×4×4 k-mesh, with a search for the band edges over many further k-points): 56 s on 16 vCPUs (Intel Xeon)."]}}